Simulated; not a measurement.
{"formula": "Ca2Pt4Ga3As", "space_group": "P-4m2", "property": "electric field gradients and quadrupole couplings", "method": {"name": "r²SCAN", "program": "dft", "known_error": "In our tests on 74 crystals, 83 quadrupole couplings of various elements lay typically 10% from the measured ones, and within 25% four times in five, though small ones can be far off."}, "notes": ["The gradients are for atoms at rest. Vzz is the tensor's principal value of largest size. A coupling is the size of eQVzz/h, for the isotope's tabulated quadrupole moment Q (Stone, IAEA, INDC(NDS)-0833, 2021). A site's number counts its element's sites in the structure's order.", "Spin–orbit coupling is left out, which can move the gradients at and beside Pt. In our tests it moved some heavy elements' by next to nothing, and Bi's in Bi₂Se₃ by over half."], "caution": "Some of these results are doubtful; see the notes after them.", "structure": {"cell": {"a": 4.206, "c": 10.565}, "sites": [["Ca", "2g", 0, 0.5, 0.2542], ["Pt", "1a", 0, 0, 0], ["Pt", "1b", 0.5, 0.5, 0], ["Pt", "2g", 0, 0.5, 0.6339], ["Ga", "1c", 0.5, 0.5, 0.5], ["Ga", "2g", 0, 0.5, 0.8664], ["As", "1d", 0, 0, 0.5]], "relaxed_in": "r²SCAN", "starting_structure": "a calculated one from the Alexandria database"}, "values": {"sites": {"Ca": {"Vzz_1e21_V_per_m2": 1.53, "asymmetry": 0.55, "isotope": "43Ca", "quadrupole_coupling_size_MHz": 1.51, "highest_NQR_line_MHz": 0.313}, "Pt1": {"Vzz_1e21_V_per_m2": null}, "Pt2": {"Vzz_1e21_V_per_m2": null}, "Pt3": {"Vzz_1e21_V_per_m2": null}, "Ga1": {"Vzz_1e21_V_per_m2": -6.55, "asymmetry": 0.0, "isotope": "69Ga", "quadrupole_coupling_size_MHz": 27.1, "highest_NQR_line_MHz": 13.5}, "Ga2": {"Vzz_1e21_V_per_m2": -6.32, "asymmetry": 0.13, "isotope": "69Ga", "quadrupole_coupling_size_MHz": 26.1, "highest_NQR_line_MHz": 13.1}, "As": {"Vzz_1e21_V_per_m2": -5.05, "asymmetry": 0.0, "Vzz_axis": "along c", "isotope": "75As", "quadrupole_coupling_size_MHz": 38.0, "highest_NQR_line_MHz": 19.0}}}, "ground_state": {"method": "r²SCAN", "program": "dft", "energy_above_hull_meV_per_atom": 61, "magnetic_order": "none"}, "notes_on_the_results": {"notes": ["In 10²¹ V/m², Vzz comes out as +9.42 (asymmetry 0.00) at Pt1, +9.79 (asymmetry 0.00) at Pt2 and +16.6 (asymmetry 0.24) at Pt3. That isn't given as a value, since it's what is left of large parts that cancel, on which our codes have disagreed.", "By Löwdin's projections, As's p orbital along the axis of Vzz holds 1.27 electrons, and the two across it 1.14 each on average. These counts move charge from anions to cations, so they compare only between sites with like neighbours, and to about 0.03 electron. In our tests an imbalance of under 0.2 electron followed the gradient poorly.", "At Ca, Ga1 and Ga2, a coarser mesh of k-points may change the gradient by up to a quarter, or by 0.04 × 10²¹ V/m² where it is small."]}, "run_times": {"this_property": ["r²SCAN single point with electric field gradients (10 atoms, 2,250 k-points): 43 s on 16 vCPUs (Intel Xeon).", "r²SCAN single point with electric field gradients (10 atoms, 968 k-points): 64 s on 4 vCPUs (Intel Xeon).", "r²SCAN single point (10 atoms, 486 k-points): 49 s on 4 vCPUs (Intel Xeon).", "Together these used 19 vCPU-minutes."]}}